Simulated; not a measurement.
{"formula": "Ag2O(SO4)", "space_group": "C2/m", "property": "Bader charges", "method": {"name": "r²SCAN, with Bader's analysis of the density", "program": "our DFT code", "known_error": "In our tests on over 100 crystals, our DFT code's and VASP's mean charges of an element differed by 0.01 e in the median, and by about 0.3 e at most, in perchlorates, where our DFT code's match a calculation with all the electrons."}, "notes": ["Sites are numbered by element in the order of the structure's list, and are given only where an element's atoms differ by 0.05 e or more.", "A Bader charge is not an oxidation state: in a salt it's usually smaller, and in an alloy it also counts how the atoms share the space.", "Our own script averages the atoms' charges, and gives any maximum of the density on a bond between two like atoms of a non-metal or metalloid to those atoms."], "caution": "The crystal's structure or ground state is in some doubt; see the notes after the results.", "values": {"mean_charges_e": {"Ag": 1.06, "S": 4.04, "O": -1.23}, "charges_of_unlike_sites_e": {"Ag1": 1.21, "Ag2": 0.91, "O1": -0.85, "O2": -1.41, "O3": -1.34, "O4": -1.28}, "mean_basin_volumes_Å3": {"Ag": 17.9, "S": 3.6, "O": 14.8}}, "structure": {"cell": {"a": 10.129, "b": 6.877, "c": 7.872, "beta": 121.15}, "sites": [["Ag", "4e", 0.25, 0.25, 0], ["Ag", "4i", 0.0937, 0, 0.2502], ["S", "4i", 0.4276, 0, 0.702], ["O", "4i", 0.1428, 0, 0.9879], ["O", "4i", 0.3382, 0, 0.7987], ["O", "4i", 0.3315, 0, 0.4847], ["O", "8j", 0.0285, 0.3211, 0.7579]], "relaxed_in": "r²SCAN", "starting_structure": "a calculated one from the Open Quantum Materials Database"}, "ground_state": {"method": "r²SCAN", "program": "our DFT code", "energy_above_hull_meV_per_atom": 89, "magnetic_order": "none"}, "notes_on_the_results": {"notes": ["The basins leave out 3% of the cell, where the density is under 0.001 electrons per bohr³.", "The remaining notes are on the crystal's structure and ground state.", "In r²SCAN, a gap as narrow as this crystal's is often half the real one, or less."]}, "run_times": {"this_property": ["Our DFT code, r²SCAN single point with Bader charges (16 atoms, 384 k-points): 21 s on 16 vCPUs (AMD EPYC)."]}}